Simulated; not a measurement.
{"formula": "Na2MnV2S6", "space_group": "C2/m", "property": "Bader charges", "method": {"name": "r²SCAN, with Bader's analysis of the density", "program": "our DFT code", "known_error": "In our tests on over 100 crystals, our DFT code's and VASP's mean charges of an element differed by 0.01 e in the median, and by about 0.3 e at most, in perchlorates, where our DFT code's match a calculation with all the electrons."}, "notes": ["A Bader charge is not an oxidation state: in a salt it's usually smaller, and in an alloy it also counts how the atoms share the space.", "Our own script averages the atoms' charges, and gives any maximum of the density on a bond between two like atoms of a non-metal or metalloid to those atoms.", "Electrons between the atoms, as in an electride, count as an atom's unless the density has a maximum there.", "The remaining notes are on the crystal's structure and ground state.", "Without a U, r²SCAN can turn an insulating sulfide or selenide with moments into a metal, as r²SCAN did GaV₄S₈ in our tests, though most such metals had no gap in HSE06 either.", "r²SCAN can give a metal moments that are too large, or that the real one lacks, and can choose the wrong order."], "caution": "The crystal's structure or ground state is in some doubt; see the notes after the results.", "values": {"mean_charges_e": {"Na": 0.86, "Mn": 1.36, "V": 1.55, "S": -1.03}, "mean_basin_volumes_Å3": {"Na": 9.3, "Mn": 9.4, "V": 9.5, "S": 27.2}}, "structure": {"cell": {"a": 6.141, "b": 10.371, "c": 6.902, "beta": 105.92}, "sites": [["Na", "4g", 0, 0.1754, 0], ["Mn", "2c", 0, 0, 0.5], ["V", "4h", 0, 0.3468, 0.5], ["S", "4i", 0.2649, 0, 0.2909], ["S", "8j", 0.2208, 0.166, 0.6943]], "relaxed_in": "r²SCAN", "starting_structure": "a calculated one from the Alexandria database"}, "ground_state": {"method": "r²SCAN", "program": "our DFT code", "energy_above_hull_meV_per_atom": 4, "magnetic_order": "ferromagnetic", "kind_of_order_is_decided_in_this_method": false}, "notes_on_the_results": {"notes": ["The remaining notes are on the crystal's structure and ground state.", "The magnetic order is undecided, since the lowest states are too close to rank with confidence."]}, "run_times": {"this_property": ["Our DFT code, r²SCAN single point with Bader charges (11 atoms, 8×8×8 k-mesh, spin-polarised): 60 s on 16 vCPUs (Intel Xeon)."]}}